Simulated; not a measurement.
{"formula": "SrFe12O19", "space_group": "P6_3/mmc", "property": "the electronic and static permittivities, Born charges and optical vibrations at Γ", "method": {"name": "the dielectric response, starting from the crystal as relaxed in r²SCAN", "program": "our DFT code", "run_in": "r²SCAN, with HSE06's ε∞", "as_run": ["Our DFT code calculated the vibrations at Γ and the Born charges in r²SCAN, from the forces and the Berry phases with atoms moved, for the relaxed crystal, in its magnetic order. Perturbation theory here doesn't take that functional with spin, so the electronic permittivity is HSE06's, on the same structure. In our tests HSE06's electronic permittivity was 5% below the measured one in MnO, and 7 to 25% below PBEsol+U's in four oxides."], "by_quantity": ["birefringence: HSE06, on the structure from r²SCAN, of the electrons alone, at long wavelengths; in size", "electronic permittivity: HSE06, on the structure from r²SCAN", "refractive index: HSE06, on the structure from r²SCAN, of the electrons alone, at long wavelengths"], "in_general": "Perturbation theory gives the electronic permittivity and, except in most magnets, the Born charges. Where it can't take the ground state's functional, another stands in. Harmonic vibrations give the ions' part. Against measurements, r²SCAN's electronic permittivity was typically 5% off (HSE06's 2%), at worst 31% high or 66% low, and the top frequency 3%. Across 120 crystals, r²SCAN's static permittivity was typically 4% off below 20, and 21% above. Our DFT code gives the electrons' response and force constants. A repeat uses VASP. Our own scripts take slopes where runs give only forces or Berry phases, impose symmetry and sum rules, find the modes, and apply Gonze and Lee's formulas."}, "notes": ["Our DFT code calculated the vibrations at Γ and the Born charges in r²SCAN, from the forces and the Berry phases with atoms moved, for the relaxed crystal, in its magnetic order. Perturbation theory here doesn't take that functional with spin, so the electronic permittivity is HSE06's, on the same structure. In our tests HSE06's electronic permittivity was 5% below the measured one in MnO, and 7 to 25% below PBEsol+U's in four oxides."], "structure": {"cell": {"a": 5.86, "c": 22.975}, "sites": [["Sr", "2c", "1/3", "2/3", 0.25], ["Fe", "2a", 0, 0, 0], ["Fe", "2b", 0, 0, 0.25], ["Fe", "4f", "1/3", "2/3", 0.5267], ["Fe", "4f", "1/3", "2/3", 0.6909], ["Fe", "12k", 0.169, 0.338, 0.1092], ["O", "4e", 0, 0, 0.1523], ["O", "4f", "1/3", "2/3", 0.0554], ["O", "6h", 0.8182, 0.6364, 0.25], ["O", "12k", 0.1576, 0.3152, 0.5524], ["O", "12k", 0.4968, 0.9936, 0.1516]], "relaxed_in": "r²SCAN", "starting_structure": "a measured one from the Crystallography Open Database"}, "values": {"electronic_permittivity": "5.56 (in HSE06, on the structure from r²SCAN)", "static_permittivity": 26.6, "refractive_index": "2.357 (in HSE06, on the structure from r²SCAN)", "birefringence": "0.134 (in HSE06, on the structure from r²SCAN)", "lowest_optical_vibration_at_Γ_in_cm⁻¹": "47 (in r²SCAN)", "highest_vibration_at_Γ_without_the_longitudinal_shift_in_cm⁻¹": "700 (in r²SCAN)", "highest_vibration_at_Γ_with_the_longitudinal_shift_in_cm⁻¹": 733}, "notes_on_the_results": {"notes": ["Electronic permittivity ε∞, with the ions held: 5.76 in the plane of a and b and 5.14 along c, with a mean of 5.56. Well below the gap and above the vibrations, the mean gives a refractive index of 2.357, and the birefringence is 0.134, with the lower index for a field along c.", "Born charges in e, as means over directions, with their range over an element's sites: Sr +2.68, Fe +3.17 to +4.81, O −2.87 to −2.28.", "Static permittivity, with the ions free and the cell held: 24.1 in the plane of a and b and 31.6 along c, with a mean of 26.6. Of the 21.1 that the ions add to the mean, 3.16 comes from the vibration at 268 cm⁻¹ (kinetic energy 84% O and 16% Fe), 2.99 from that at 57 cm⁻¹ (81% Fe and 17% Sr) and 2.53 from that at 69 cm⁻¹ (86% Sr). The polar vibrations' mean frequency, weighted by what each adds and taken over inverse squares, is 110 cm⁻¹.", "Optical vibrations at Γ, without the longitudinal shift, run from 47 to 700 cm⁻¹, and number 189. The lowest one's kinetic energy is 70% Fe and 30% O, and the highest one's 99% O. With the field that a long polar wave brings, the highest frequency in any direction is 733 cm⁻¹, and that vibration's kinetic energy is 77% O and 23% Fe.", "For comparison, the crystal was relaxed again and calculated wholly in PBEsol, with a U of 3.5 eV on Fe. Its volume there is 0.8% larger. That gives a mean electronic permittivity of 7.79 and a static one of 29.6, with the lowest vibration at 44 cm⁻¹."]}, "run_times": {"this_calculation": ["Our DFT code, r²SCAN finite-difference Γ-point phonons with their ground state (64 atoms, 54 k-points, spin-polarised): 62 min on 16 vCPUs (AMD EPYC).", "Our DFT code, r²SCAN single point with Berry-phase polarisation, 29 runs (64 atoms, 98 k-points, spin-polarised): 6.2 to 42 min each on 32 vCPUs, summing to 7.2 h.", "Our DFT code, HSE06 single point (64 atoms, 16 k-points, spin-polarised): 3.8 min on 16 vCPUs (Intel Xeon).", "Our DFT code, HSE06 DFPT permittivity and Born charges with their ground state (64 atoms, 16 k-points, spin-polarised): 9.2 h on 32 vCPUs (AMD EPYC).", "Our DFT code, PBEsol+U single point (64 atoms, 16 k-points, spin-polarised): 38 s on 4 vCPUs (AMD EPYC).", "Our DFT code, PBEsol+U single point (64 atoms, 98 k-points, spin-polarised): 78 s on 16 vCPUs (Intel Xeon).", "Our DFT code, PBEsol+U relaxation (64 atoms, 16 k-points, spin-polarised, 5 steps): 36 s on 16 vCPUs (Intel Xeon).", "Our DFT code, PBEsol+U single point with band energies, 3 runs (64 atoms, 98 k-points, spin-polarised): from 1.7 min (bands at 3 k-points) to 3.7 min (bands at 28 k-points) on 16 vCPUs (Intel Xeon), summing to 7.2 min.", "Our DFT code, PBEsol+U DFPT Γ-point phonons, permittivity and Born charges with their ground state (64 atoms, 54 k-points, 80-point k-mesh for the field's response in a reduced basis, spin-polarised): 1.8 h on 32 vCPUs (AMD EPYC).", "Together these used 603 vCPU-hours."]}}